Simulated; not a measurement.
{"formula": "Y3Al4", "space_group": "Cmcm", "property": "relaxed structure and formation energy", "method": {"name": "r²SCAN", "program": "dft", "known_error": "On alloys and other crystals with few anions or none in our tests, it missed measured formation enthalpies by 0.05 eV per atom and volumes by 1.5% on average. Its competing phases and elements may have used any of our builds. Put on one zero, their energies agreed within 0.13 meV per atom in nine of ten, but about one magnetic run in fifty ended in another state."}, "notes": ["A learned potential took the relaxation's first steps, and DFT finished it. No distortion of lower symmetry was looked for, except any that an order of spins or orbitals brings, so the crystal may be unstable against one.", "The hull is built from a list of measured and predicted phases of these elements, in the same method. Most of those were relaxed by a learned potential and then loosely by DFT, which in a few left the potential's cell as it was.", "In our tests the cohesive energies of 22 transition metals missed by 0.4 eV per atom on average, and a compound carries its elements' errors in proportion.", "The states at the Fermi level are averaged over about 0.1 eV.", "A label such as Y1 counts that element's sites, in the structure's order.", "The formation energy is relative to hcp Y (ferromagnetic in r²SCAN, unlike the real metal; the moments lower that metal by about 40 meV per Y atom) and fcc Al."], "structure": {"cell": {"a": 4.27, "b": 11.043, "c": 13.968}, "sites": [["Y", "4c", 0, 0.0054, 0.25], ["Y", "8f", 0, 0.2877, 0.6022], ["Al", "4a", 0, 0, 0], ["Al", "4c", 0, 0.2877, 0.25], ["Al", "8f", 0, 0.4252, 0.0969]], "relaxed_in": "r²SCAN", "before_relaxation": {"source": "a calculated one from the Alexandria database", "space_group": "Cmcm", "cell": {"a": 4.178, "b": 11.122, "c": 14.207}, "sites": [["Y", "4c", 0, 0.0051, 0.25], ["Y", "8f", 0, 0.2936, 0.6003], ["Al", "4a", 0, 0, 0], ["Al", "4c", 0, 0.2835, 0.25], ["Al", "8f", 0, 0.4208, 0.0981]]}}, "values": {"formation_energy_eV_per_atom": -0.465, "energy_above_hull_meV_per_atom": 58, "cohesive_energy_eV_per_atom": 4.28, "band_gap_eV": 0.0, "states_at_fermi_level_per_eV_per_atom": 0.71, "unenhanced_sommerfeld_coefficient_mJ_per_K2_per_mol_of_atoms": 1.67, "density_g_per_cm3": 3.78, "volume_Å3_per_atom": 23.53, "magnetic_order": "none", "dimensions_of_bonding": 3, "is_polar": false, "nearest_neighbours_Å": {"Al–Al": 2.62, "Y–Al": 3.08}, "neighbours": {"Y1": "9 Al at 3.12 to 3.49 Å and 6 Y (4 at 3.75 and 2 at 3.84 Å)", "Y2": "9 Al at 3.08 to 3.48 Å and 5 Y (2 at 3.66, 2 at 3.75 and 1 at 3.84 Å)", "Al1": "4 Al at 2.66 Å and 8 Y (6 at 3.48 and 2 at 3.49 Å) [icosahedron]", "Al2": "2 Al at 2.62 Å (109° apart) and 7 Y (4 at 3.08, 1 at 3.12 and 2 at 3.22 Å)", "Al3": "4 Al (1 at 2.62, 2 at 2.66 and 1 at 3.17 Å) and 6 Y (2 at 3.15, 2 at 3.17 and 2 at 3.18 Å)"}, "lowest_mixture_of_other_formulas": [{"formula": "YAl", "space_group": "Pbcm", "share_of_atoms": 0.571, "formation_energy_eV_per_atom": -0.479, "structure_is_by_analogy": true}, {"formula": "YAl2", "space_group": "Fd-3m", "share_of_atoms": 0.429, "formation_energy_eV_per_atom": -0.581, "structure_is_from": "the Materials Project"}], "energy_above_that_mixture_meV_per_atom": 58}, "notes_on_the_results": {"notes": ["Another structure of this formula, one from Alexandria in space group Immm, lies 32 meV per atom below the crystal. That structure has a formation energy of −0.497 eV per atom and 23.1 Å³ per atom, and is listed with 7 atoms in its primitive cell. On its own mesh of k-points, that structure's gap is zero in r²SCAN.", "No lower state came from starting with parallel or opposed spins."]}, "run_times": {"relaxation_and_ground_state": ["The learned potential PET-MAD, first guess at the structure, which DFT may not use (14 atoms): 17 s on 4 vCPUs (AMD EPYC).", "r²SCAN single point, 3 runs (14 atoms): from 11 s (120 k-points, light settings) to 23 s (40 k-points, spin-polarised) on 4 vCPUs (Intel Xeon), summing to 50 s.", "r²SCAN single point, 9 runs: from 6 s (14 atoms, 120 k-points, spin-polarised, light settings) to 40 s (28 atoms, 60 k-points, spin-polarised, light settings) on 16 vCPUs, summing to 2.6 min.", "r²SCAN relaxation (14 atoms, 180 k-points, 4 steps): 7 s on 16 vCPUs (AMD EPYC).", "r²SCAN single point with band energies (14 atoms, 180 k-points, bands at 150 k-points): 8 s on 16 vCPUs (AMD EPYC).", "Together these used 50 vCPU-minutes."]}}